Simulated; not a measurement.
{"film": "amorphous In–Ga–Zn oxide (In:Ga:Zn = 1:1:4)", "defect": "a doubly ionised oxygen vacancy", "series": "Oxygen vacancies in whole cells of amorphous In–Ga–Zn oxides, from film to film", "method": "Plane-wave PAW DFT in our DFT code, at the one k-point (¼, ¼, ¼) and at the film's own fixed lattice. r²SCAN found the structures, with the middle of a smooth cutoff at 330 eV in the searches and then at 540 eV. HSE06, DD-PBE0 and HISS are single points at those structures, at 510 eV. DD-PBE0 has 1/ε∞ = 0.272 of exact exchange, by the film's calculated ε∞, and HISS is a double range-separated hybrid. An even number of electrons was relaxed without spin, and then tested for a lower magnetic state in r²SCAN, but not in the hybrids. \"HSE06, relaxed\" has each structure converged again in HSE06. The search alone was at the k-point (½, ½, ½). A site is named by the metals about its O in the perfect film. A vacancy's site is the O's place that is left over when all O are matched to those by the least movement. The vacancy was relaxed at every O, and again with each near O halfway into it. Further starts came from a learned potential, which relaxed nine hard shakes at every O, and annealed the 16 lowest sites for 16 ps at up to 900 K. The neutral vacancy was relaxed at every O and about the lowest ionised forms, with metals drawn together, but had no anneal of its own, which may raise the level. A neutral form counts only if it keeps its electrons, though one that gives them to the conduction band may lie lower. A minimum or a hop wasn't kept if its atoms that move over 0.5 Å (16 or more, for a neutral form) form a chain across the cell, and so join their own images. A glass can relax for good when it's disturbed. So at low or limiting minima the defect was undone and the film relaxed, and any gain of over 0.05 eV was added back there, and at each minimum that is nearer to that film than to the first. That test can miss a gain, so a low site may still owe some of its depth to one. It can also find a gain that a form hadn't taken, which puts that form too high. A vacancy's O was put back in its own place and in other holes, 24 of them for the lowest sites. A minimum's chain across the cell was counted from the first film. But once the search had ended, up to two refused minima of charge +2 were tested further, if they lay over 0.05 eV under the lowest and had no chain as counted from a film that had relaxed for good. Each was kept if it stayed that low after more tests for a gain, and also after allowing for its change against plain vacancies in a cell four times as large. A gain that those tests found was also added back at any kept minimum that is nearer to its film than to every earlier one. The table's energies are r²SCAN single points at 540 eV on the search's structures. An O's lowest minimum may also be one that the search for hops came upon, and the low sites were searched hardest. The cell's lowest were relaxed again at 540 eV. A linear fit of ours, of the hybrids' energies to interatomic distances, then picked any further minima of charge +2 that a hybrid might put under the lowest, and up to three of those were converged too. One was passed over if it lay in another relaxed film, or if its own or a neighbour's undoing showed a gain in r²SCAN, or by that fit one of over half its depth in a hybrid. No value is the fit's. A formation energy has the Fermi level at the same method's conduction edge, with the atoms at rest, counts O from ½O₂ and H from ½H₂, and has Kumagai and Oba's correction for a charge's images, as the mean over the cell's converged structures at that charge. The level is the Fermi level at which the lowest forms that were found at the two charges tie, wherever they lie in the cell. It's counted from that edge, so one in the gap is negative. Lengths, charges and harmonic wavenumbers are r²SCAN's. In, Ga and Zn count as bonded to O within 2.65, 2.35 and 2.5 Å, and to H within 2.45, 2.2 and 2.25. A bond to O is broken or made if it passes that by 0.15 Å on both sides.", "film's_making": "The film is modelled by 6 cubic, periodic and stoichiometric cells of 156 atoms, with no surface and no hydrogen of their own. A learned potential cooled each from a melt, at 10 K/ps from 1,900 to 700 K, at no pressure. 2 more of this film's cells were dropped for beginning to crystallise. r²SCAN relaxed the cells to zero pressure, though a cube keeps a shear stress of about 1 GPa, and aged them: it put a vacancy (neutral, and +2) or a proton at each O, or a hydride beside each metal atom, relaxed, undid that and relaxed again, and kept any form that was over 0.04 eV lower with no O–O or metal–metal bond. A wider search can still find lower ones. A sputtered or ALD film isn't made so, and its structure may differ.", "known_errors": "In six cells of different compositions, r²SCAN's search for the ionised vacancy went on with more starts at every O, about 65% more hops and a longer anneal at 1,000 K, which lowered the lowest site in two, by 0.05 and 0.15 eV (2 and 10% of the long-range barrier). None of those cells was of lowered density. A minimum that is nearer to several relaxed films than to the first takes the greatest of their gains, which may be too much. At the search's own sites every method takes r²SCAN's gain, which the lowest has in about a third of the cells. Some of a site's depth in a hybrid may be a gain of the film's that r²SCAN lacks. The remaining tests were of defects at single sites in such films. Forms in five compositions were relaxed again in cells eight times as large, in r²SCAN at the lower cutoff and with no new search. Some bare vacancies then gave their electrons to the band, and fell by 0.4 to 1.5 eV (30% of r²SCAN's gap or more), so the small cell can hold forms that a film wouldn't. They were all three neutral ones whose filled level lay within 0.3 eV of the conduction edge, three of 13 from there to 0.7, and seven of nine at +1 within 0.6, but none of 13 deeper forms. With electrons kept at the defect, 39 levels moved by 0.05 eV (root mean square; 4% of that gap), and 81 formation energies by 0.06, but 20 others, in which more than five atoms move over 0.5 Å, by 0.18 (15%). At the same structures, 16 r²SCAN levels differed in VASP by 0.04 eV, and 40 formation energies by 0.07 (root mean squares; 3 and 5% of the gap). From each method's conduction edge, 29 levels lay on average 0.57 eV higher in r²SCAN than in the RPA with G₀W₀'s edge, and 0.40 higher in HSE06 (19 and 14% of G₀W₀'s gap). DD-PBE0's and HISS's differed from the RPA's by 2 and 5% of it (root mean squares), though their gaps are 17% wider.", "lab_check": "We found no measured thermodynamic level or formation energy of this defect in an amorphous film, so those and their trends with composition are unchecked. In crystalline ZnO, each method makes the vacancy deep, with no stable +1 charge, as is observed. Its filled level's depth there was 32% (1.0 eV) less than its absorption peak's energy in HSE06, which misses our bar of 0.8 eV, and 9 to 11% less in DD-PBE0 and HISS. With no bar set, 53 neutral vacancies' filled levels in amorphous InGaZnO₄ were compared with the mean optical depths of states in two sorts of transistor, which were put down to vacancies only by comparison with DFT. On average HSE06's were 17 and 31% too shallow, DD-PBE0's 36 and 13% too deep, and HISS's within 15%. HSE06's gap of amorphous InGaZnO₄ is 21% under measured ones, and DD-PBE0's and HISS's are 8 to 9% over.", "cell": {"name": "cell 1", "atoms": "In12 Ga12 Zn48 O84", "side_Å": 12.49, "film's_density_g/cm³": 5.7, "defects_per_cm³": "5e+20"}, "table_in_r²SCAN": {"columns": "the O that was taken out and its metals; after a plain relaxation, the O whose place is vacant, the furthest move of an atom in Å and the energy; and the energy of the lowest minimum that was found with the first O's place vacant. Energies are in eV, over the table's lowest.", "rows": ["72 GaZn3 72 0.8 1.66 1.66", "73 InZn3 73 0.9 1.31 1.26", "74 GaZn3 74 0.9 2.16 2.16", "75 Zn4 75 1.0 1.92 1.92", "76 InZn3 76 0.7 1.80 1.66", "77 InGaZn2 77 1.1 1.29 1.29", "78 InGaZn 115 2.7 0.05 0.84", "79 InGaZn2 79 0.9 1.15 1.14", "80 InGaZn 80 0.7 1.36 1.30", "81 GaZn2 141 1.9 0.33 1.69", "82 InGaZn2 82 0.6 1.54 1.39", "83 Ga2Zn 83 0.8 2.77 2.59", "84 GaZn3 84 1.0 1.19 1.13", "85 GaZn2 85 1.0 0.97 0.11", "86 InZn3 86 0.9 2.28 2.21", "87 Zn4 87 0.8 1.90 1.52", "88 InZn3 88 0.6 1.61 0.85", "89 Zn4 89 0.8 2.17 2.17", "90 InZn3 90 0.8 1.32 1.16", "91 InZn3 91 1.1 1.65 1.65", "92 InZn3 119 2.1 1.37 1.59", "93 GaZn3 93 0.7 2.02 1.50", "94 Ga2Zn 94 0.9 2.18 2.18", "95 In2Zn2 95 0.7 2.67 2.67", "96 InZn2 96 0.5 1.29 1.10", "97 InZn3 97 1.3 1.38 1.29", "98 GaZn3 98 0.7 0.74 0.63", "99 Zn4 99 0.9 2.15 2.15", "100 GaZn3 100 0.9 3.03 2.80", "101 In3Ga 101 0.5 1.74 1.39", "102 In2Zn 102 0.9 1.39 0.99", "103 Zn4 103 0.9 1.77 1.77", "104 Ga2Zn 104 0.8 1.92 1.92", "105 In2Zn2 105 0.6 1.57 1.18", "106 InZn3 106 0.7 1.20 1.20", "107 GaZn3 107 0.9 1.37 1.27", "108 Zn4 108 0.7 2.24 2.14", "109 GaZn3 109 0.6 1.70 1.70", "110 GaZn2 110 1.0 1.24 1.24", "111 GaZn2 111 1.1 1.57 1.03", "112 GaZn3 112 1.5 0.98 0.98", "113 In3Zn 116 2.2 0.87 0.83", "114 InZn2 114 0.8 1.70 1.70", "115 InZn3 115 0.7 0.05 0.00", "116 In3Zn 116 0.8 0.87 0.75", "117 InGaZn2 117 1.6 1.20 0.98", "118 InGaZn2 118 0.6 1.95 1.95", "119 InZn3 119 1.2 1.37 1.33", "120 Zn4 120 1.3 1.21 1.10", "121 GaZn3 121 0.5 1.68 1.53", "122 GaZn3 122 0.5 3.49 3.49", "123 In2Zn 123 1.6 2.19 1.75", "124 In2Ga 124 0.7 1.58 1.20", "125 GaZn3 125 1.4 0.86 0.81", "126 InZn3 126 0.9 1.08 1.08", "127 GaZn3 127 1.0 2.52 2.44", "128 InGaZn 128 0.9 1.54 0.96", "129 InGaZn 129 1.4 0.49 0.31", "130 Ga2Zn2 130 1.3 1.54 1.44", "131 Zn4 131 1.2 2.22 1.79", "132 GaZn2 132 0.6 2.39 2.39", "133 Zn4 133 0.9 1.35 1.35", "134 InGaZn 134 0.9 2.42 1.93", "135 GaZn3 135 1.1 1.95 1.95", "136 GaZn2 136 1.1 2.19 2.07", "137 Zn4 137 1.0 1.47 1.34", "138 InZn3 138 1.0 1.58 1.58", "139 GaZn3 139 1.0 0.87 0.62", "140 In2Ga 140 1.1 1.42 0.79", "141 InGaZn 141 1.5 0.35 0.33", "142 InZn3 148 1.4 1.37 1.44", "143 InGaZn 143 1.2 2.19 2.19", "144 InZn3 144 1.1 1.70 1.70", "145 In2Zn2 145 1.4 2.09 2.08", "146 Ga2Zn 146 1.1 2.05 1.22", "147 In2Zn 147 1.1 2.23 2.23", "148 In2Zn2 148 0.6 1.18 1.12", "149 InZn3 149 0.9 1.22 0.93", "150 GaZn3 150 1.0 1.71 1.55", "151 In2Zn2 151 0.9 1.57 1.57", "152 GaZn3 152 1.2 1.32 1.32", "153 Zn4 153 1.2 1.42 1.42", "154 InGaZn 154 0.7 0.96 0.80", "155 InZn2 155 0.7 1.52 1.39"], "after_a_plain_relaxation": {"mean_eV": 1.58, "standard_deviation_eV": 0.61, "mean_by_metals_eV": {"InGaZn": "1.17 at 8 sites", "InZn3": "1.39 at 16 sites", "InGaZn2": "1.43 at 5 sites", "GaZn2": "1.45 at 6 sites", "InZn2": "1.51 at 3 sites", "GaZn3": "1.72 at 17 sites", "Zn4": "1.80 at 11 sites", "In2Zn2": "1.82 at 5 sites", "In2Zn": "1.94 at 3 sites", "Ga2Zn": "2.23 at 4 sites"}}}, "cell's_gap_eV": {"r²SCAN": 1.2, "HSE06": 2.38, "DD-PBE0": 3.29, "HISS": 3.28, "HSE06, relaxed": 2.43}, "lowest_at_charge_+2": [{"site": "O 115 (InZn3)", "its_metals_in_the_perfect_film_(and_how_many_O_each_has)": "Zn at 1.97 Å (4 O), Zn at 1.98 Å (4 O), In at 2.08 Å (5 O), Zn at 2.20 Å (5 O)", "film's_change": {"furthest_move": "O by 0.97 Å", "move_over_0.5_Å": "3 O, 3 Zn and 1 In", "bonds_broken": "2 In–O and 1 Zn–O", "bonds_made": "1 In–O and 4 Zn–O"}, "atoms_within_3.5_Å_xyz": "Zn 0.97 -1.77 1.04; In 2.18 0.16 -1.24; Zn -1.83 1.67 0.54; O -0.30 2.00 1.70; O 1.73 -0.25 2.04; O -0.89 -1.97 1.66; O 0.68 -0.08 -2.64; Zn -2.10 -1.85 0.17; O -2.81 -0.04 0.21; O 2.15 -1.77 -0.51; O -1.05 -2.23 -1.41; O 1.89 2.14 -0.67; Ga -0.85 -0.92 -2.74; Ga 0.64 0.90 2.90; O -1.55 2.75 -1.06", "formation_energy_eV": {"r²SCAN": 2.0, "HSE06": 2.2, "DD-PBE0": 3.0, "HISS": 3.2, "HSE06, relaxed": 2.24}}, {"site": "O 115 (InZn3)", "its_metals_in_the_perfect_film_(and_how_many_O_each_has)": "Zn at 1.97 Å (4 O), Zn at 1.98 Å (4 O), In at 2.08 Å (5 O), Zn at 2.20 Å (5 O)", "film's_change": {"furthest_move": "O by 0.94 Å", "move_over_0.5_Å": "5 O, 3 Zn and 1 In", "bonds_broken": "2 In–O and 3 Zn–O", "bonds_made": "2 In–O and 5 Zn–O"}, "atoms_within_3.5_Å_xyz": "Zn 0.98 -1.76 1.07; In 2.15 0.15 -1.22; Zn -1.81 1.69 0.56; O 0.59 -0.13 -2.56; O -0.24 2.04 1.66; O 1.75 -0.22 2.03; Zn -2.03 -1.82 0.23; O -0.84 -1.98 1.72; O -2.77 -0.03 0.29; O 2.10 -1.79 -0.50; O 1.92 2.15 -0.71; O -1.18 -2.35 -1.42; Ga -0.93 -1.02 -2.72; Ga 0.65 0.94 2.88; O -1.55 2.72 -1.07", "formation_energy_eV": {"r²SCAN": 2.01, "HSE06": 2.21, "DD-PBE0": 3.0, "HISS": 3.13, "HSE06, relaxed": 2.25}}, {"site": "O 115 (InZn3)", "its_metals_in_the_perfect_film_(and_how_many_O_each_has)": "Zn at 1.97 Å (4 O), Zn at 1.98 Å (4 O), In at 2.08 Å (5 O), Zn at 2.20 Å (5 O)", "film's_change": {"furthest_move": "O by 0.95 Å", "move_over_0.5_Å": "2 O, 2 Zn and 1 In", "bonds_broken": "2 In–O", "bonds_made": "1 In–O and 2 Zn–O"}, "atoms_within_3.5_Å_xyz": "Zn 0.95 -1.78 1.12; In 2.14 0.08 -1.25; Zn -1.82 1.67 0.52; O -0.28 2.00 1.68; O 1.75 -0.25 2.01; O 0.63 -0.10 -2.64; O -0.92 -1.99 1.63; O 1.89 -1.95 -0.63; O -2.80 -0.05 0.21; Zn -2.13 -1.87 0.13; O 1.89 2.09 -0.73; O -1.09 -2.29 -1.47; Ga -0.89 -0.96 -2.79; Ga 0.65 0.90 2.88; O -1.56 2.74 -1.09", "formation_energy_eV": {"r²SCAN": 2.02, "HSE06": 2.22, "DD-PBE0": 3.03, "HISS": 3.23, "HSE06, relaxed": 2.27}}], "lowest_at_charge_0,_from_204_starts": [{"site": "O 96 (InZn2)", "trapped_electrons": {"of_the_highest_filled_level": "In with 4 O has 20% (and gains 0.71 e), Zn with 3 O has 16% (and gains 0.35 e), Zn with 5 O has 6% (and gains 0.09 e)", "closest_of_those_metals": "In–Zn at 2.63 Å, against 3.44 in the perfect film"}, "film's_change": {"furthest_move": "In by 0.44 Å", "bonds_made": "1 Zn–O"}, "atoms_within_3.5_Å_xyz": "Zn -0.78 1.27 -0.12; In -0.05 -0.63 1.54; Zn 0.14 -1.43 -1.15; O 1.97 -0.47 -1.73; O 0.65 2.25 -1.34; O -0.42 -0.04 -2.73; O -1.59 -2.26 -0.58; O -2.58 0.86 -0.89; O 1.32 -2.52 0.55; Ga 1.14 0.93 -2.55; O 1.75 0.13 2.45; O -0.91 2.79 1.07; Zn -2.98 -1.05 -0.85", "formation_energy_eV": {"r²SCAN": 2.48, "HSE06": 2.29, "DD-PBE0": 2.35, "HISS": 2.78, "HSE06, relaxed": 2.28}}, {"site": "O 114 (InZn2)", "trapped_electrons": {"of_the_highest_filled_level": "In with 4 O has 23% (and gains 0.76 e), Zn with 3 O has 16% (and gains 0.30 e)", "closest_of_those_metals": "In–Zn at 2.55 Å, against 2.91 in the perfect film"}, "film's_change": {"furthest_move": "Zn by 0.55 Å", "move_over_0.5_Å": "1 Zn"}, "atoms_within_3.5_Å_xyz": "In 1.44 -0.01 1.19; Zn -1.01 0.48 1.69; Zn 0.40 0.47 -2.44; O -2.75 0.19 1.05; O -1.09 2.43 1.32; O -0.65 1.98 -2.14; Zn -2.65 -1.49 0.10; O 1.43 -2.40 1.22; O 2.08 2.13 1.31; Zn -1.22 3.04 -0.56; O -1.78 -2.50 1.56; O 3.38 -0.73 0.37", "formation_energy_eV": {"r²SCAN": 2.88, "HSE06": 2.66, "DD-PBE0": 2.68, "HISS": 2.93, "HSE06, relaxed": 2.65}}], "level_(+2/0)_from_the_conduction_edge_eV": {"r²SCAN": 0.24, "HSE06": 0.04, "DD-PBE0": -0.33, "HISS": -0.18, "HSE06, relaxed": 0.02}, "methods_agree_on_its_sign": false, "notes": ["The defect was undone at 39 minima of charge +2, and the film gained under 0.05 eV at each."], "run_times": ["rough r²SCAN relaxations of a search, in our DFT code, 80 runs (155 atoms): 100 to 675 s each on 8 vCPUs (AMD EPYC, Intel Xeon).", "relaxations with a learned potential, and not DFT, 2 runs (155 atoms): 52 to 81 s each on one shared H100.", "anneals by molecular dynamics, and relaxations with a learned potential, and not DFT, 2 runs (155 atoms): 350 to 351 s each on one shared H100.", "r²SCAN single points at the search's sites, with the search for lower states, in our DFT code, 5 runs (155 atoms): 56 to 116 s each on one H200.", "r²SCAN single points at the search's sites, with the search for lower states, in our DFT code (155 atoms): 93 s on one H100.", "rough r²SCAN relaxations of a search, in our DFT code, 3 runs (155 atoms): 30 to 43 s each on one H100.", "rough r²SCAN relaxations of a search, in our DFT code, 24 runs (155 to 156 atoms): 11 to 59 s each on one H200.", "r²SCAN relaxation and single point, in our DFT code, 9 runs (155 to 156 atoms): 12 to 23 s each on one H200.", "single points in HSE06, DD-PBE0, HISS, with the search for lower states, in our DFT code, 22 runs (155 to 156 atoms): 35 to 59 s each on one H200.", "HSE06 relaxation and single point, in our DFT code, 10 runs (155 to 156 atoms): 18 to 31 s each on one H200.", "single points in r²SCAN, HSE06, DD-PBE0, HISS, with the search for lower states, in our DFT code (156 atoms): 98 s on one H200.", "single points in HSE06, with the search for lower states, in our DFT code (156 atoms): 32 s on one H200.", "the whole cell's rough r²SCAN force constants, by finite differences, in our DFT code, 18 runs (155 atoms): 104 to 148 s each on one H200.", "r²SCAN relaxation and single point, in our DFT code (155 atoms): 18 s on one H100.", "r²SCAN saddle search and single point, in our DFT code, 11 runs (155 atoms): 12 to 21 s each on one H200.", "HSE06 saddle search and single point, in our DFT code, 11 runs (155 atoms): 22 to 75 s each on one H200.", "r²SCAN saddle search and single point, in our DFT code (155 atoms): 19 s on one H100.", "the whole cell's rough r²SCAN force constants, by finite differences, in our DFT code (155 atoms): 136 s on one H100.", "the molecule O₂ in each method, in our DFT code (2 atoms): 50 s on one H200."]}